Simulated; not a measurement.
{"formula": "Zn3Ga2Se6", "space_group": "R3", "property": "spontaneous polarisation and its reversal", "method": {"name": "r²SCAN, by the Berry phase along a path from a relaxed non-polar structure, at 0 K", "program": "The DFT code, with our own scripts for that structure, the path, the branch and the barrier", "known_error": "In our tests on 22 ferroelectric phases, the polarisation at 0 K was typically 28% from the one measured at finite temperature and usually too high, by half or more in all five with barriers under 5 meV per atom. At worst it was 6.6 times the measured one in SrBi₂Ta₂O₉ and 3.5 times in Sn₂P₂S₆, or 1.9 and 2.3 times other published values, which we took up only after seeing those misses. No measurement tests the barrier or the field."}, "notes": ["The polarisation is the change from the reference, a non-polar structure halfway to the reversed crystal, on the one branch that the Berry phase follows over 7 points of a path from there to the crystal, which are interpolated and not relaxed. It is the charge that this route carries, and one that moves other atoms, or turns whole molecules, can give another size or the opposite sign.", "The reference was relaxed with its symmetry held, and is given with its own axes, origin and order of sites.", "The shifts of the crystal's sites run from the reference to the crystal, and are measured from the mean of the Se atoms.", "The reference is the top of the path. Another route could be easier.", "The ideal field comes from the path's steepest slope of the energy against the polarisation, with the whole crystal turning over at once. Real crystals switch at far lower fields, by moving the walls between domains, if they don't break down first.", "Of four far references that were found, DFT was given only the two that a learned potential, PET-OMat, chose after relaxing each itself. No value here is the potential's.", "References were sought only in the crystal's primitive cell. An antipolar order that needs a larger cell wasn't tried, and could lie far lower, even below the crystal.", "The remaining notes are on the crystal's structure and ground state.", "The gap in r²SCAN is typically 20 to 30% too narrow, by our tests."], "caution": "Some of these results are doubtful; see the notes after them.", "values": {"spontaneous_polarisation_μC_per_cm2": 57.5, "switching_barrier_upper_bound_meV_per_atom": 137, "polar_well_depth_upper_bound_meV_per_atom": 137, "ideal_switching_field_upper_bound_MV_per_cm": 39.3, "its_components_along_the_axes_μC_per_cm2": {"c": 57.5}, "quanta_between_branches_μC_per_cm2": {"c": 118}, "shifts_along_the_polarisation_Å": {"Zn": 0.82, "Ga1": 1.09, "Ga2": 0.52, "Se1": -0.01, "Se2": 0.33, "Se3": -0.48, "Se4": 0.05}, "reference_band_gap_eV": 1.31, "reference_energy_above_the_crystal_meV_per_atom": 137, "reference_structure": {"space_group": "R32", "cell": {"a": 7.088, "c": 18.739}, "sites": [["Zn", "9d", 0.3301, 0, 0], ["Ga", "6c", 0, 0, 0.1827], ["Se", "3a", 0, 0, 0], ["Se", "6c", 0, 0, 0.319], ["Se", "9e", 0.322, 0, 0.5]]}}, "structure": {"cell": {"a": 6.867, "c": 19.353}, "sites": [["Zn", "9b", 0.0062, 0.315, 0], ["Ga", "3a", 0, 0, 0.1646], ["Ga", "3a", 0, 0, 0.5009], ["Se", "3a", 0, 0, 0.2908], ["Se", "3a", 0, 0, 0.6273], ["Se", "3a", 0, 0, 0.9475], ["Se", "9b", 0.0045, 0.3365, 0.4604]], "relaxed_in": "r²SCAN", "starting_structure": "a calculated one, made by putting other elements into a structure from the Materials Project or the Crystallography Open Database and relaxing it with the learned potential PET-OMat"}, "ground_state": {"method": "r²SCAN", "program": "dft", "energy_above_hull_meV_per_atom": 23, "magnetic_order": "none"}, "notes_on_the_results": {"notes": ["The path has a gap at every point that was calculated.", "The search went on to far references, which take a large shear, or a shift of over 1.2 Å for some atom or 0.56 Å as a root mean square. Their paths' values are printed only for comparison, since a real crystal may well not switch by so long a route.", "A far one, in space group P-1, lies 390 meV per atom above the crystal. Its unrelaxed path's barrier is 440 meV per atom, and it carries 57.5 μC/cm².", "A far one, in space group P-1, lies 302 meV per atom above the crystal. Its unrelaxed path's barrier is 612 meV per atom, and it carries 57.5 μC/cm²."]}, "run_times": {"this_property": ["r²SCAN relaxation (11 atoms, 50 k-points, 9 steps): 31 s on 4 vCPUs (AMD EPYC).", "r²SCAN relaxation, 4 runs (11 atoms): from 19 s (80 k-points, 6 steps) to 27 s (48 k-points, 15 steps) on 16 vCPUs (AMD EPYC), summing to 87 s.", "r²SCAN single point (11 atoms, 162 k-points): 17 s on 4 vCPUs (AMD EPYC).", "r²SCAN single point, 2 runs (11 atoms): 12 s (144 k-points) and 13 s (192 k-points) on 16 vCPUs (AMD EPYC).", "r²SCAN single point with band energies, 2 runs (11 atoms, 50 k-points): 11 s (bands at 3 k-points) and 19 s (bands at 32 k-points) on 4 vCPUs (AMD EPYC).", "r²SCAN single point with band energies, 4 runs (11 atoms): from 9 s (100 k-points, bands at 15 k-points) to 20 s (100 k-points, bands at 301 k-points) on 16 vCPUs (AMD EPYC), summing to 61 s.", "r²SCAN single point with Berry-phase polarisation, 7 runs (11 atoms, 5×5×5 k-mesh): 17 to 31 s each on 4 vCPUs (AMD EPYC), summing to 3.1 min.", "r²SCAN single point with Berry-phase polarisation, 19 runs (11 atoms, 5×5×5 k-mesh): 11 to 17 s each on 16 vCPUs (AMD EPYC), summing to 4.7 min.", "The learned potential PET-OMat, screening of polarisation-switching paths (11 atoms, 4 paths): 23 s on 4 vCPUs (AMD EPYC).", "Together these used 2.3 vCPU-hours."]}}